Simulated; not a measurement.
{"material": "amorphous SiO₂/largely crystalline HfO₂ with an oxide layer of Lu, at 3.6×10¹⁴ cations/cm²", "family": "thinner and thicker dipole layers between amorphous silica and largely crystalline hafnia", "design": {"dopant": "Lu", "codopant": null, "share": 50, "cations": 4}, "added_cations_1e14_per_cm2": {"Lu": 3.63}, "method": "Learned potentials made this structure. NEP89 quenched the two films, and PET-MAD relaxed them, and then, with every mass set to 25 u, melted the middle of the stack at 5000 K, held it at 3200 K for 4.5 ps, cooled it to 1400 K in 9 ps and then to 100 K, and relaxed it. r²SCAN at 500 eV (PAW, Γ point, dipole correction) then relaxed it for up to 12 steps, towards 0.12 eV/Å. Atoms tagged 0 stayed where the potentials put them, and those tagged 2 moved as one body. The undoped stacks' and crystalline oxides' values were calculated beforehand in the DFT code, with the same PAW files. A threshold shift is the vacuum step of a blank, which is the same stack with a layer of HfO₂, less this stack's. The blank's layer has as many cations as this one. What HSE06 adds to the blank is taken from a blank with eight. No cell was tested for whether bonds still join the silica to the hafnia.", "check_against_measurements": "At this dose the method failed its check. With La, Al and Y, mean shifts from the blank were 0.165 V off, where predicting no shift gives 0.166, though the three came out in the measured order. From the stack with no layer, which wasn't the check's zero, they were 0.05 V off. The measured values were interpolated or scaled from other doses, and the other elements and quantities are unchecked at this one. No measured shift was compared for Lu.", "limits": "There is no silicon channel, gate metal or fixed charge, and the layer was put at the interface by hand. The potentials have no explicit long-range electrostatics. PET-MAD's energies favour large dipoles more than r²SCAN's do, so it probably exaggerates differences between layers. The slab's free faces can set its gap. The melt's height is fixed by an assumed volume for each oxide, which the added thickness mostly repeats.", "note": "This is one small glass. Its step scatters from glass to glass by 0.6 to 1.2 V, depending on the layer, so only the mean of many is a prediction. A state's shares are as the DFT code divides it among the atoms, and another division would give other shares.", "zero_of_the_shifts": "The blank only adds HfO₂ to HfO₂, which should shift nothing, yet its vacuum step lies 0.21 ± 0.05 V from that of the stack with no layer, for an unknown cause. So the zero of these shifts is unsure by about that much, and those from the blank were mostly more negative than the measured ones. This layer's mean shift is negative from the blank and positive from the stack with no layer, so the calculation doesn't show which way it moves a threshold.", "threshold_shift_of_all_cells_V": {"mean": -0.047, "standard_error": 0.087, "cells": 128, "mean_from_the_stack_with_no_layer": 0.166}, "r2SCAN": {"vacuum_step_hafnia_less_silica_eV": -1.932, "slab_gap_eV": 3.856, "highest_filled_state_shares": {"O": 0.89, "Si": 0.03, "Hf": 0.01, "Lu": 0.07}, "lowest_empty_state_shares": {"O": 0.41, "Si": 0.0, "Hf": 0.58, "Lu": 0.01}, "threshold_shift_V": 0.51, "largest_force_left_eV_per_angstrom": 0.115, "dopants": {"Lu": {"effective_coordination_number": 4.92, "oxygen_bond_angstrom": 2.163, "share_of_its_oxygens_on_Si": 0.39, "share_of_its_oxygens_on_Hf": 0.78}}, "Si_O_Si_bridges": 40, "oxygens_on_one_Si": 16, "O_O_bonds": 0}, "HSE06_on_that_structure": {"vacuum_step_hafnia_less_silica_eV": -2.05, "slab_gap_eV": 4.992}, "structure_from_the_learned_potentials": {"cell_angstrom": [10.5, 10.5, 28.0], "elements": "O Si Si Si O O O Si O O O O O O O Si O O Si Si O O Si O O Si O O Si O Si O Si O Si O O O Si O O O O O Si Si O O O Si O O O O Si O O Si O O O O O Si O Si O Si Si Si O O O O Hf O O O Hf Hf O Hf O Hf Hf O O Hf O O O O Hf O O O O Hf Hf O O O Hf O O Hf O O O O Hf O Hf Hf O O Hf Hf Hf O O O O O O O O O Hf O O Hf Hf Hf Hf O O O O Hf O O O O O O Lu O Lu O Lu O Lu O", "tags": "0001010110010101001110110111000101111000000100001001010101111010110001011212121111122222121211121222222211212221121212112122121111212212112221111111111111", "positions_angstrom": [[7.743, 0.365, 5.72], [9.655, 6.299, 8.339], [7.18, 1.645, 6.595], [9.244, 6.436, 11.229], [1.966, 5.513, 5.922], [2.966, 4.11, 9.936], [10.245, 7.582, 7.554], [2.738, 9.648, 10.441], [2.368, 0.712, 10.844], [6.762, 8.245, 5.525], [7.498, 1.3, 8.173], [10.439, 10.381, 11.028], [8.402, 5.485, 7.688], [5.459, 0.956, 12.033], [0.429, 5.288, 8.26], [0.329, 9.088, 11.994], [3.124, 0.401, 6.946], [3.268, 7.054, 7.684], [2.438, 0.487, 16.847], [4.042, 5.036, 10.846], [7.815, 6.406, 12.019], [9.973, 4.476, 5.968], [7.732, 6.547, 13.623], [10.05, 7.718, 11.746], [5.882, 6.712, 7.513], [3.092, 6.262, 13.74], [6.23, 8.854, 16.682], [6.941, 10.035, 10.315], [1.796, 0.036, 7.816], [5.55, 1.588, 6.396], [4.544, 6.226, 8.271], [1.896, 8.8, 11.575], [3.195, 3.532, 8.363], [9.006, 6.783, 9.696], [9.988, 3.504, 11.937], [8.475, 3.032, 12.1], [10.032, 5.045, 11.344], [1.057, 1.199, 8.711], [6.973, 10.341, 8.722], [4.412, 6.795, 5.386], [4.245, 4.676, 7.888], [9.366, 8.758, 5.534], [4.045, 2.17, 8.471], [6.225, 6.317, 14.176], [7.913, 9.271, 6.114], [8.308, 4.665, 6.291], [7.144, 5.593, 5.487], [2.264, 9.379, 8.862], [7.277, 3.928, 15.031], [2.872, 6.86, 6.106], [5.365, 10.351, 8.364], [4.521, 6.3, 9.884], [7.734, 9.245, 7.763], [4.309, 9.451, 10.644], [6.051, 6.814, 5.901], [0.296, 2.522, 10.898], [7.751, 3.126, 6.265], [9.296, 9.037, 14.726], [10.44, 9.316, 13.585], [8.37, 9.627, 17.831], [3.462, 5.756, 12.23], [1.903, 3.441, 7.351], [3.825, 7.652, 14.357], [0.908, 4.65, 6.828], [5.312, 4.148, 11.224], [5.666, 9.979, 11.369], [0.64, 10.018, 6.845], [0.274, 8.526, 6.354], [4.538, 0.976, 7.514], [0.847, 1.128, 10.364], [1.712, 7.989, 5.716], [8.563, 10.433, 15.026], [9.686, 8.238, 16.103], [2.302, 5.753, 20.793], [10.416, 2.264, 18.428], [10.275, 2.258, 20.586], [8.534, 5.681, 16.94], [2.302, 9.254, 20.796], [5.183, 2.276, 18.322], [4.938, 5.921, 18.502], [6.599, 2.256, 16.935], [8.379, 3.61, 16.653], [1.537, 9.611, 17.077], [3.768, 9.252, 22.193], [6.432, 0.509, 21.091], [7.548, 2.26, 20.794], [5.02, 5.758, 20.609], [6.432, 7.507, 21.092], [3.838, 0.408, 17.817], [5.063, 0.506, 22.566], [5.748, 10.472, 14.942], [7.878, 4.009, 22.61], [10.283, 9.158, 18.395], [5.075, 2.97, 13.987], [3.882, 7.855, 18.163], [7.545, 9.259, 20.796], [1.045, 7.534, 18.784], [3.768, 2.252, 22.193], [9.025, 2.257, 22.174], [10.317, 7.508, 22.541], [7.877, 0.51, 22.609], [10.273, 5.757, 20.586], [3.767, 5.752, 22.191], [5.02, 9.258, 20.61], [1.083, 5.741, 16.496], [0.227, 5.089, 14.633], [2.62, 7.502, 22.609], [9.03, 1.611, 17.115], [2.62, 4.003, 22.609], [5.063, 7.504, 22.566], [1.188, 0.503, 21.074], [3.462, 5.121, 14.886], [5.15, 9.293, 18.446], [1.188, 4.002, 21.071], [2.839, 0.608, 15.311], [2.62, 0.502, 22.614], [5.392, 4.454, 15.356], [9.025, 5.756, 22.174], [2.179, 4.03, 17.013], [3.12, 5.5, 17.936], [10.318, 4.004, 22.542], [7.932, 8.126, 14.182], [10.315, 0.507, 22.542], [5.063, 4.006, 22.567], [6.316, 7.536, 18.95], [5.021, 2.259, 20.61], [9.011, 3.76, 18.617], [9.044, 7.468, 18.8], [7.772, 7.481, 17.34], [4.153, 3.329, 16.837], [2.303, 2.251, 20.795], [5.665, 8.478, 14.475], [1.187, 7.504, 21.071], [9.024, 9.257, 22.174], [7.446, 0.37, 16.566], [7.547, 5.758, 20.794], [10.404, 3.665, 16.182], [1.164, 3.943, 18.816], [7.878, 7.507, 22.608], [6.432, 4.008, 21.092], [10.273, 9.257, 20.586], [5.841, 4.06, 18.966], [0.525, 0.442, 19.047], [1.721, 1.93, 17.273], [5.89, 5.92, 16.794], [9.023, 5.826, 14.206], [6.436, 2.892, 12.31], [0.333, 3.619, 13.326], [4.319, 1.083, 13.971], [6.198, 0.537, 18.892], [10.142, 5.658, 18.408], [5.854, 8.945, 12.599], [2.21, 7.484, 16.988], [1.493, 6.444, 13.882]]}, "structure_after_r2SCAN": {"cell_angstrom": [10.5, 10.5, 28.0], "elements": "O Si Si Si O O O Si O O O O O O O Si O O Si Si O O Si O O Si O O Si O Si O Si O Si O O O Si O O O O O Si Si O O O Si O O O O Si O O Si O O O O O Si O Si O Si Si Si O O O O Hf O O O Hf Hf O Hf O Hf Hf O O Hf O O O O Hf O O O O Hf Hf O O O Hf O O Hf O O O O Hf O Hf Hf O O Hf Hf Hf O O O O O O O O O Hf O O Hf Hf Hf Hf O O O O Hf O O O O O O Lu O Lu O Lu O Lu O", "tags": "0001010110010101001110110111000101111000000100001001010101111010110001011212121111122222121211121222222211212221121212112122121111212212112221111111111111", "positions_angstrom": [[7.743, 0.365, 5.72], [9.655, 6.299, 8.339], [7.18, 1.645, 6.595], [9.183, 6.395, 11.117], [1.966, 5.513, 5.922], [2.989, 4.077, 9.942], [10.245, 7.582, 7.554], [2.772, 9.599, 10.412], [2.407, 0.65, 10.862], [6.762, 8.245, 5.525], [7.498, 1.3, 8.173], [10.491, 10.284, 10.94], [8.402, 5.485, 7.688], [5.604, 0.935, 11.87], [0.429, 5.288, 8.26], [0.373, 8.968, 11.878], [3.124, 0.401, 6.946], [3.268, 7.054, 7.684], [2.467, 0.177, 16.551], [4.059, 5.001, 10.839], [7.671, 6.455, 11.748], [9.973, 4.476, 5.968], [7.648, 6.45, 13.354], [10.104, 7.574, 11.709], [5.882, 6.712, 7.513], [3.068, 6.136, 13.712], [6.31, 8.518, 16.402], [7.013, 9.918, 10.277], [1.796, 0.036, 7.816], [5.55, 1.588, 6.396], [4.544, 6.226, 8.271], [1.949, 8.696, 11.508], [3.195, 3.532, 8.363], [8.994, 6.899, 9.626], [10.037, 3.497, 11.844], [8.585, 2.873, 12.023], [9.891, 4.956, 11.092], [1.057, 1.199, 8.711], [6.973, 10.341, 8.722], [4.412, 6.795, 5.386], [4.245, 4.676, 7.888], [9.366, 8.758, 5.534], [4.045, 2.17, 8.471], [6.194, 6.204, 14.022], [7.913, 9.271, 6.114], [8.308, 4.665, 6.291], [7.144, 5.593, 5.487], [2.264, 9.379, 8.862], [7.256, 3.636, 14.579], [2.872, 6.86, 6.106], [5.365, 10.351, 8.364], [4.524, 6.276, 9.887], [7.734, 9.245, 7.763], [4.345, 9.42, 10.582], [6.051, 6.814, 5.901], [0.414, 2.482, 10.906], [7.751, 3.126, 6.265], [9.327, 8.848, 14.506], [10.511, 9.217, 13.458], [8.454, 9.28, 17.497], [3.37, 5.707, 12.188], [1.903, 3.441, 7.351], [3.809, 7.504, 14.382], [0.908, 4.65, 6.828], [5.343, 4.168, 11.297], [5.72, 9.931, 11.277], [0.64, 10.018, 6.845], [0.274, 8.526, 6.354], [4.538, 0.976, 7.514], [0.89, 1.076, 10.357], [1.712, 7.989, 5.716], [8.58, 10.219, 14.832], [9.774, 7.939, 15.796], [2.37, 5.429, 20.45], [10.438, 1.962, 18.077], [10.343, 1.934, 20.244], [8.881, 5.427, 16.308], [2.371, 8.93, 20.453], [5.221, 1.968, 18.006], [5.044, 5.608, 18.201], [6.63, 2.077, 16.621], [8.389, 3.341, 16.314], [1.561, 9.309, 16.756], [3.837, 8.928, 21.851], [6.501, 0.185, 20.749], [7.616, 1.937, 20.452], [5.088, 5.435, 20.267], [6.501, 7.183, 20.749], [3.837, 0.071, 17.546], [5.132, 0.182, 22.224], [5.756, 10.35, 14.898], [7.947, 3.685, 22.268], [10.359, 8.834, 18.07], [4.911, 2.749, 13.824], [3.989, 7.497, 17.615], [7.614, 8.935, 20.454], [1.124, 7.244, 18.459], [3.836, 1.928, 21.851], [9.093, 1.934, 21.832], [10.386, 7.184, 22.198], [7.945, 0.186, 22.266], [10.342, 5.433, 20.244], [3.835, 5.429, 21.849], [5.088, 8.934, 20.268], [1.152, 5.423, 16.387], [0.046, 5.068, 14.635], [2.688, 7.178, 22.267], [9.015, 1.36, 16.825], [2.689, 3.679, 22.267], [5.132, 7.18, 22.224], [1.257, 0.179, 20.732], [3.515, 4.966, 14.805], [5.156, 8.953, 18.13], [1.256, 3.678, 20.729], [2.858, 0.268, 15.017], [2.688, 0.178, 22.272], [5.387, 4.116, 15.165], [9.093, 5.432, 21.831], [2.239, 3.708, 16.718], [3.266, 5.072, 17.691], [10.387, 3.68, 22.2], [7.924, 7.979, 13.994], [10.384, 0.183, 22.199], [5.132, 3.682, 22.225], [6.36, 7.248, 18.634], [5.089, 1.935, 20.268], [9.005, 3.528, 18.248], [9.066, 7.088, 18.449], [7.882, 7.145, 16.957], [4.168, 2.94, 16.539], [2.371, 1.927, 20.453], [5.667, 8.317, 14.384], [1.256, 7.18, 20.729], [9.092, 8.933, 21.832], [7.433, 0.109, 16.356], [7.615, 5.434, 20.452], [10.438, 3.343, 15.9], [1.208, 3.604, 18.518], [7.946, 7.183, 22.266], [6.501, 3.684, 20.75], [10.342, 8.933, 20.244], [5.888, 3.722, 18.672], [0.548, 0.14, 18.705], [1.748, 1.613, 16.96], [6.229, 5.444, 16.621], [8.973, 5.67, 13.698], [6.553, 2.882, 12.341], [0.395, 3.774, 13.203], [4.329, 0.821, 13.694], [6.276, 0.208, 18.475], [10.247, 5.34, 18.09], [5.786, 8.941, 12.552], [2.264, 7.224, 16.462], [1.51, 6.421, 14.074]]}, "run_times": ["melt and quench of 2 cells with the learned potential PET-MAD, 64 runs (154 atoms): 1,735 to 4,875 s each on 4 vCPUs (AMD EPYC, Intel Xeon).", "r²SCAN relaxation, 128 runs (154 atoms): 93 to 988 s each on 16 vCPUs (AMD EPYC, Intel Xeon).", "HSE06 single point, 4 runs (154 atoms): 385 to 633 s each on 16 vCPUs (AMD EPYC, Intel Xeon)."]}